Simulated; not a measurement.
{"formula": "TlLuGeS3", "space_group": "P2_1/m", "property": "refractive index and optical absorption", "method": {"name": "r²SCAN+rVV10 by independent particles, moved to HSE06's gap, without excitons, local fields, phonons or spin–orbit coupling", "program": "dft", "known_error": "In our tests on 54 crystals with direct gaps over 1.2 eV, it missed the refractive index measured below the gap by 3% on average, while Abbe numbers were about a quarter too high, and absorption near the edge was often only half the measured."}, "notes": ["If p, d or f levels of Tl form a band edge, spin–orbit coupling mixes them, which can brighten a weak or forbidden transition, though not one that parity forbids, and can shrink the spread between polarisations.", "The onsets share the error of HSE06's gap. In our tests on 150 semiconductors to which it gave 1 to 4 eV, HSE06 missed the measured gap by 0.3 eV on average, and was up to about 1 eV too narrow in ionic ones.", "Coordinates of k are in the reciprocal axes of the conventional cell.", "The remaining notes are on the crystal's structure and ground state.", "The gap in r²SCAN+rVV10 is typically 20 to 30% too narrow, by our tests."], "caution": "Some of these results are doubtful; see the notes after them.", "values": {"refractive_index_at_long_wavelengths": 2.78, "electronic_permittivity": 7.71, "refractive_index_at_589_nm": 3.15, "refractive_index_at_589_nm_by_polarisation": {"perpendicular to the ab plane": 2.86, "along a": 3.05, "along b": 3.54}, "birefringence_at_long_wavelengths": 0.281, "birefringence_at_589_nm": 0.686, "abbe_number": null, "onset_of_direct_absorption_at_1_per_μm_eV": 1.88, "onset_above_band_gap_eV": 0.3, "onset_of_direct_absorption_at_10_per_μm_eV": 2.47, "direct_absorption_at_589_nm_per_μm": 4.7, "efficiency_of_an_ideal_solar_cell_0.5_μm_thick_by_direct_absorption_percent": 20.4}, "structure": {"cell": {"a": 8.069, "b": 3.79, "c": 10.435, "beta": 107.49}, "sites": [["Tl", "2e", 0.2402, 0.25, 0.2758], ["Lu", "2e", 0.6392, 0.25, 0.1538], ["Ge", "2e", 0.1393, 0.25, 0.5594], ["S", "2e", 0.1161, 0.25, 0.7772], ["S", "2e", 0.6053, 0.25, 0.8945], ["S", "2e", 0.6571, 0.25, 0.4153]], "relaxed_in": "r²SCAN+rVV10", "starting_structure": "a calculated one from the Open Quantum Materials Database"}, "ground_state": {"method": "r²SCAN+rVV10", "program": "dft", "energy_above_hull_meV_per_atom": 33, "magnetic_order": "none"}, "notes_on_the_results": {"notes": ["Every transition is moved up by 0.34 eV, which makes the least direct gap 1.84 eV, as in HSE06. The band gap in HSE06 is 1.58 eV, and without phonons nothing is absorbed between the two.", "The transition across r²SCAN+rVV10's least direct gap, at the zone-boundary point k = (0.5, 0, −0.5), is weak: its Kane energy 2|p|²/m is 0.51 eV, as a mean over polarisations. The first transition at that point whose mean Kane energy is 1 eV or more lies 1.24 eV higher.", "Some polarisation reaches 1 per μm at 1.84 eV, and at 2.68 eV all of them do, a spread of 0.84 eV. The first polarisation lies nearly perpendicular to the bc plane and the last at 6° from c, 81° apart.", "Up to 9 eV, the mean ε₂, smoothed by 0.1 eV, has a peak of 13 at 4.6 eV.", "Light of 589 nm lies above the direct gap, so the index there is the real part of a complex one, which we haven't tested and which can change fast with the wavelength. The mean index rises by 0.0626 from 656 to 486 nm, for an Abbe number of 34.4, which doesn't count, since the crystal absorbs at or near those wavelengths.", "Sunlight (AM1.5G) offers 26.3 mA/cm² above the band gap of 1.58 eV, of which a film 500 nm thick on a mirror, with no reflection at its front, absorbs 17.5 by direct transitions. With only the radiative loss of a perfect absorber with that gap, a film's efficiency would be 20.4%."]}, "run_times": {"this_property": ["HSE06 single point with band energies (12 atoms, 48 k-points, bands at 6 k-points): 36 s on 16 vCPUs (Intel Xeon).", "r²SCAN+rVV10 single point with independent-particle optics (12 atoms, 60 k-points, 30-point k-mesh for the optics, 136 bands, k·p interpolation between the k-points): 50 s on 4 vCPUs (Intel Xeon).", "r²SCAN+rVV10 single point with independent-particle optics (12 atoms, 60 k-points, 1 k-point for the optics, 29 empty bands): 48 s on 4 vCPUs (Intel Xeon).", "Together these used 16 vCPU-minutes."]}}